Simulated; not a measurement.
{"formula": "Y3Rh2Ir7", "space_group": "R-3m", "property": "relaxed structure and formation energy", "method": {"name": "r²SCAN", "program": "dft", "known_error": "On alloys and other crystals with few anions or none in our tests, it missed measured formation enthalpies by 0.05 eV per atom and volumes by 1.5% on average. Its competing phases and elements may have used any of our builds. Put on one zero, their energies agreed within 0.13 meV per atom in nine of ten, but about one magnetic run in fifty ended in another state."}, "notes": ["A learned potential took the relaxation's first steps, and DFT finished it. No distortion of lower symmetry was looked for, except any that an order of spins or orbitals brings, so the crystal may be unstable against one.", "The values with spin–orbit coupling rest on a further run, with no atom moved. All the others leave it out.", "The hull is built from a list of measured and predicted phases of these elements, in the same method. Most of those were relaxed by a learned potential and then loosely by DFT, which in a few left the potential's cell as it was.", "In our tests the cohesive energies of 22 transition metals missed by 0.4 eV per atom on average, and a compound carries its elements' errors in proportion.", "The states at the Fermi level are averaged over about 0.1 eV.", "A label such as Y1 counts that element's sites, in the structure's order.", "The formation energy is relative to hcp Y (ferromagnetic in r²SCAN, unlike the real metal; the moments lower that metal by about 40 meV per Y atom), fcc Rh and fcc Ir.", "Our list of phases has no other structure of this formula, so none was compared."], "values": {"formation_energy_eV_per_atom": -0.669, "energy_above_hull_meV_per_atom": 0, "cohesive_energy_eV_per_atom": 6.76, "band_gap_eV": 0.0, "states_at_fermi_level_per_eV_per_atom": 0.89, "unenhanced_sommerfeld_coefficient_mJ_per_K2_per_mol_of_atoms": 2.1, "density_g_per_cm3": 14.45, "volume_Å3_per_atom": 17.41, "magnetic_order": "none", "formation_energy_with_spin_orbit_eV_per_atom": -0.679, "band_gap_with_spin_orbit_eV": 0.0, "states_at_fermi_level_with_spin_orbit_per_eV_per_atom": 0.87, "dimensions_of_bonding": 3, "is_polar": false, "nearest_neighbours_Å": {"Ir–Ir": 2.62, "Rh–Ir": 2.62, "Y–Ir": 3.03, "Y–Rh": 3.04}, "neighbours": {"Y1": "6 Rh at 3.04 Å, 12 Ir at 3.40 Å and 2 Y at 3.64 Å", "Y2": "12 Ir (6 at 3.03, 3 at 3.12 and 3 at 3.30 Å) and 4 Y (3 at 3.36 and 1 at 3.64 Å)", "Rh": "6 Ir (3 at 2.62 and 3 at 2.64 Å), 3 Y at 3.04 Å and 3 Rh at 3.04 Å", "Ir1": "6 Ir at 2.68 Å and 6 Y at 3.12 Å [icosahedron]", "Ir2": "2 Rh at 2.62 and 2.64 Å, 5 Ir (2 at 2.62, 2 at 2.63 and 1 at 2.68 Å) and 5 Y (2 at 3.03, 1 at 3.30 and 2 at 3.40 Å) [icosahedron]"}, "lowest_mixture_of_other_formulas": [{"formula": "YRhIr2", "space_group": "P6_3/mmc", "share_of_atoms": 0.625, "formation_energy_eV_per_atom": -0.672, "structure_is_by_analogy": true}, {"formula": "YIr2", "space_group": "Fd-3m", "share_of_atoms": 0.281, "formation_energy_eV_per_atom": -0.872, "structure_is_from": "the Materials Project"}, {"formula": "RhIr8", "space_group": "I4/mmm", "share_of_atoms": 0.094, "formation_energy_eV_per_atom": -0.012, "structure_is_from": "Alexandria"}], "energy_above_that_mixture_meV_per_atom": -3}, "structure": {"cell": {"a": 5.259, "c": 26.166}, "sites": [["Y", "3a", 0, 0, 0], ["Y", "6c", 0, 0, 0.1393], ["Rh", "6c", 0, 0, 0.3328], ["Ir", "3b", 0, 0, 0.5], ["Ir", "18h", 0.167, 0.833, 0.2513]], "relaxed_in": "r²SCAN", "before_relaxation": {"source": "a guess, made by putting other elements into another crystal's structure, and relaxing or resizing it with learned potentials", "space_group": "R-3m", "cell": {"a": 5.263, "c": 26.151}, "sites": [["Y", "3a", 0, 0, 0], ["Y", "6c", 0, 0, 0.1395], ["Rh", "6c", 0, 0, 0.3335], ["Ir", "3b", 0, 0, 0.5], ["Ir", "18h", 0.166, 0.834, 0.2506]]}}, "notes_on_the_results": {"notes": ["The relaxed crystal is itself among the listed phases, one built by analogy with a form of Pr₃Rh₂Ir₇.", "No lower state came from starting with parallel or opposed spins."]}, "run_times": {"relaxation_and_ground_state": ["The learned potential PET-MAD, first guess at the structure, which DFT may not use (12 atoms): 8 s on 4 vCPUs (AMD EPYC).", "r²SCAN single point, 16 runs (12 atoms): from 11 s (200 k-points, light settings) to 32 s (196 k-points, spin-polarised, light settings) on 4 vCPUs (AMD EPYC), summing to 6.5 min.", "r²SCAN single point, 4 runs (spin-polarised, light settings): from 15 s (24 atoms, 98 k-points) to 30 s (24 atoms, 100 k-points) on 16 vCPUs, summing to 91 s.", "r²SCAN relaxation (12 atoms, 196 k-points, 6 steps): 12 s on 16 vCPUs (AMD EPYC).", "r²SCAN single point with band energies (12 atoms, 256 k-points, bands at 150 k-points): 14 s on 16 vCPUs (AMD EPYC).", "r²SCAN single point with density of states (12 atoms, 108 k-points, 864-point k-mesh for the density of states): 10 s on 16 vCPUs (AMD EPYC).", "r²SCAN+SOC single point with density of states (12 atoms, 108 k-points, 864-point k-mesh for the density of states): 29 s on 16 vCPUs (AMD EPYC).", "Together these used 68 vCPU-minutes."]}}